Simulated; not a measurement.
{"formula": "MgPd12Ga3", "space_group": "P4/mmm", "property": "orbital make-up of the electronic states", "method": {"name": "r²SCAN, with Löwdin's projections of the states", "program": "our DFT code", "known_error": "In our tests on 61 crystals, our DFT code and VASP agreed within 0.05 eV on a centre and 1 point on a share nine times in ten, but another choice of orbitals often changes a share by 10 to 60% of itself, and typically moves a centre by 0.1 eV, or by 0.3 for an early metal's d and 0.7 for a metal's p."}, "notes": ["Our DFT code projects the states on free atoms' orbitals, made orthogonal by Löwdin's method, and our own script averages over energy, so counts and shares are approximate.", "A shell's centre is the mean energy of the middle 80% of its filled states, over all its element's atoms, and its marks are the means around their 10% and 90% points. Its count includes its share of the bonds, so a formally empty shell has one too.", "Energies are from the Fermi level, and states are counted down to −12 eV, or −17 for Ga 4s and Ga 4p. A shell may have gaps between its marks, so its centre is a mean and needn't be a level. Weight in a distant band can pull a mark far out, and the centre too.", "Densities of states are of both spins, and are converged to about 5%, except beside narrow peaks and in dips. Those at the Fermi level are averaged over about 0.1 eV, so beside a steep edge they take in its tail.", "The rest of the states lies in shells that aren't named, such as most elements' outer s, or in no orbital, as between the atoms. Most metals' empty p shells aren't projected on, so their neighbours' counts and shares take in part of that weight."], "structure": {"cell": {"a": 3.909, "c": 15.48}, "sites": [["Mg", "1a", 0, 0, 0], ["Pd", "1c", 0.5, 0.5, 0], ["Pd", "1d", 0.5, 0.5, 0.5], ["Pd", "2h", 0.5, 0.5, 0.252], ["Pd", "4i", 0, 0.5, 0.1291], ["Pd", "4i", 0, 0.5, 0.3758], ["Ga", "1b", 0, 0, 0.5], ["Ga", "2g", 0, 0, 0.252]], "relaxed_in": "r²SCAN", "starting_structure": "a calculated one from the Alexandria database"}, "values": {"filled_shells": {"Pd 4d": {"electrons_per_atom": 9.3, "centre_eV": -2.66, "lower_mark_eV": -4.6, "upper_mark_eV": -0.8}, "Ga 4s": {"electrons_per_atom": 1.2, "centre_eV": -6.46, "lower_mark_eV": -8.3, "upper_mark_eV": -0.6}, "Ga 4p": {"electrons_per_atom": 2.0, "centre_eV": -3.83, "lower_mark_eV": -5.7, "upper_mark_eV": -1.2}}, "states_at_the_fermi_level_per_eV_per_atom": 0.85, "mean_states_per_eV_per_atom_in_ranges_from_the_fermi_level": {"−1.5 to 0 eV": 1.29, "−0.3 to 0 eV": 1.11, "0 to 0.3 eV": 0.6, "0 to 1.5 eV": 0.26}, "shares_at_the_fermi_level_percent": {"Pd 4d": 80, "Ga 4s": 5, "Ga 4p": 3, "the rest": 12}, "states_at_the_fermi_level_per_eV_per_atom_of_its_element": {"Pd 4d": 0.91, "Ga 4s": 0.21, "Ga 4p": 0.15}}, "ground_state": {"method": "r²SCAN", "program": "our DFT code", "energy_above_hull_meV_per_atom": 51, "magnetic_order": "none"}, "notes_on_the_results": {"notes": ["Within 1.5 eV of the Fermi level the density of states, per eV and atom and averaged over about 0.1 eV, is highest (2.38) at the lower end of that range. Within 1.5 eV of the Fermi level it is lowest (0.13) at +0.75 eV."]}, "run_times": {"this_property": ["Our DFT code, r²SCAN single point with density of states (16 atoms, 243 k-points, 1,445-point k-mesh for the density of states): 16 s on 16 vCPUs (AMD EPYC)."]}}